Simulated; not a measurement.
{"formula": "LuBi2O4I", "space_group": "P4/mmm", "property": "refractive index and optical absorption", "method": {"name": "r²SCAN by independent particles, moved to HSE06's gap, without excitons, local fields, phonons or spin–orbit coupling", "program": "dft", "known_error": "In our tests on 54 crystals with direct gaps over 1.2 eV, it missed the refractive index measured below the gap by 3% on average, while Abbe numbers were about a quarter too high, and absorption near the edge was often only half the measured."}, "notes": ["If p, d or f levels of Bi and I form a band edge, spin–orbit coupling mixes them, which can shrink the spread between polarisations.", "r²SCAN puts lutetium's filled 4f level too high, so it may form the valence top here or mix into it, where a real crystal's doesn't.", "The onsets share the error of HSE06's gap. In our tests on 56 compounds of Tl, Pb or Bi, HSE06 without spin–orbit coupling missed the measured gap by 0.5 eV on average, and was usually too wide.", "The remaining notes are on the crystal's structure and ground state.", "The gap in r²SCAN is typically 20 to 30% too narrow, by our tests.", "With spin–orbit coupling a gap in r²SCAN is usually too narrow, so it needn't be nearer the real one than the gap without."], "caution": "Some of these results are doubtful; see the notes after them.", "structure": {"cell": {"a": 3.879, "c": 9.668}, "sites": [["Lu", "1a", 0, 0, 0], ["Bi", "2h", 0.5, 0.5, 0.2528], ["O", "4i", 0, 0.5, 0.1384], ["I", "1b", 0, 0, 0.5]], "relaxed_in": "r²SCAN", "starting_structure": "a measured one from the Crystallography Open Database"}, "values": {"refractive_index_at_long_wavelengths": 2.42, "electronic_permittivity": 5.88, "refractive_index_at_589_nm": 2.56, "refractive_index_at_589_nm_by_polarisation": {"across c": 2.59, "along c": 2.51}, "birefringence_at_long_wavelengths": 0.066, "birefringence_at_589_nm": 0.08, "abbe_number": null, "onset_of_direct_absorption_at_1_per_μm_eV": 2.78, "onset_above_band_gap_eV": 0.56, "onset_of_direct_absorption_at_10_per_μm_eV": 3.6, "direct_absorption_at_589_nm_per_μm": 0, "efficiency_of_an_ideal_solar_cell_0.5_μm_thick_by_direct_absorption_percent": 5.6}, "ground_state": {"method": "r²SCAN", "program": "dft", "energy_above_hull_meV_per_atom": 0, "magnetic_order": "none"}, "notes_on_the_results": {"notes": ["Every transition is moved up by 0.45 eV, which makes the least direct gap 2.75 eV, as in HSE06. The band gap in HSE06 is 2.22 eV, and without phonons nothing is absorbed between the two.", "The transition across r²SCAN's least direct gap, at Γ, is allowed: its Kane energy 2|p|²/m is 4.76 eV, as a mean over polarisations (7.1 across c and 0.00 along c). That is summed over the 2 transitions within about 0.03 eV of the lowest.", "Some polarisation reaches 1 per μm at 2.77 eV, and at 2.91 eV all of them do, a spread of 0.14 eV. By axis, it is first reached at 2.77 eV across c and 2.91 eV along c.", "Up to 10 eV, the mean ε₂, smoothed, has a peak of 11 at 6.1 eV.", "The mean index rises by 0.1333 from 656 to 486 nm, for an Abbe number of 11.7, which doesn't count, since the crystal absorbs at or near those wavelengths.", "Sunlight (AM1.5G) offers 10.3 mA/cm² above the band gap of 2.22 eV, of which a film 500 nm thick on a mirror, with no reflection at its front, absorbs 3.2 by direct transitions. With only the radiative loss of a perfect absorber with that gap, a film's efficiency would be 5.6%. With so indirect a gap a real film also absorbs with a phonon's help, as silicon does, and could be far more efficient.", "Spin–orbit coupling, which is left out, narrows the least direct gap by 0.73 eV, and may move the onsets by as much. The absorption at 589 nm could then be much stronger. A solar cell's efficiency could be far from this one."]}, "run_times": {"this_property": ["HSE06 single point with band energies (8 atoms, 72 k-points, bands at 4 k-points): 17 s on 16 vCPUs (AMD EPYC).", "r²SCAN single point with independent-particle optics, 2 runs (8 atoms, 100 k-points): 10 s (1 k-point for the optics, 19 empty bands) and 92 s (35 empty bands) on 4 vCPUs (AMD EPYC).", "Together these used 11 vCPU-minutes."]}}